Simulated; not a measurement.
{"formula": "NbO2", "space_group": "I4_1/a", "property": "the electronic and static permittivities, Born charges and optical vibrations at Γ", "method": {"name": "the dielectric response, starting from the crystal as relaxed in B3LYP", "program": "our DFT code", "run_in": "B3LYP", "as_run": ["Our DFT code calculated the response to a field and the vibrations at Γ by perturbation theory in B3LYP, for the relaxed crystal. The force constants come from a coarser k-mesh than usual, and are corrected by the change that r²SCAN shows between the two."], "by_quantity": ["birefringence: B3LYP, of the electrons alone, at long wavelengths; in size", "refractive index: B3LYP, of the electrons alone, at long wavelengths"], "in_general": "Perturbation theory gives the electronic permittivity and, except in most magnets, the Born charges. Where it can't take the ground state's functional, another stands in. Harmonic vibrations give the ions' part. Against measurements, r²SCAN's electronic permittivity was typically 5% off (HSE06's 2%), at worst 31% high or 66% low, and the top frequency 3%. Across 120 crystals, r²SCAN's static permittivity was typically 4% off below 20, and 21% above. Our DFT code gives the electrons' response and force constants. A repeat uses VASP. Our own scripts take slopes where runs give only forces or Berry phases, impose symmetry and sum rules, find the modes, and apply Gonze and Lee's formulas."}, "notes": ["Our DFT code calculated the response to a field and the vibrations at Γ by perturbation theory in B3LYP, for the relaxed crystal. The force constants come from a coarser k-mesh than usual, and are corrected by the change that r²SCAN shows between the two."], "values": {"electronic_permittivity": 6.88, "static_permittivity": 24.4, "refractive_index": 2.622, "birefringence": 0.286, "lowest_optical_vibration_at_Γ_in_cm⁻¹": 78, "highest_vibration_at_Γ_without_the_longitudinal_shift_in_cm⁻¹": 812, "highest_vibration_at_Γ_with_the_longitudinal_shift_in_cm⁻¹": 812}, "structure": {"origin_choice": 2, "cell": {"a": 13.829, "c": 6.003}, "sites": [["Nb", "16f", 0.1146, 0.1251, 0.474], ["Nb", "16f", 0.125, 0.3852, 0.2202], ["O", "16f", 0.0132, 0.3745, -0.0056], ["O", "16f", 0.0246, 0.3752, 0.5002], ["O", "16f", 0.125, 0.0238, 0.7506], ["O", "16f", 0.1248, 0.0136, 0.2557]], "relaxed_in": "B3LYP", "starting_structure": "a measured one from the Crystallography Open Database"}, "notes_on_the_results": {"notes": ["Electronic permittivity ε∞, with the ions held: 6.37 in the plane of a and b and 7.89 along c, with a mean of 6.88. Well below the gap and above the vibrations, the mean gives a refractive index of 2.622, and the birefringence is 0.286, with the higher index for a field along c.", "Born charges in e, as means over directions: Nb1 +5.60 (principal values +4.46, +4.91 and +7.44), Nb2 +4.79 (principal values +3.08, +3.96 and +7.34), O1 −2.13 (principal values −4.50, −1.28 and −0.60), O2 −3.08 (principal values −4.81, −3.22 and −1.20), O3 −3.03 (principal values −4.86, −3.02 and −1.21), O4 −2.16 (principal values −4.48, −1.29 and −0.72).", "Static permittivity, with the ions free and the cell held: 26.3 in the plane of a and b and 20.5 along c, with a mean of 24.4. Of the 17.5 that the ions add to the mean, 7.02 comes from the vibration at 233 cm⁻¹ (kinetic energy 79% O and 21% Nb), 3.22 from that at 551 cm⁻¹ (94% O) and 2.39 from that at 292 cm⁻¹ (79% O and 21% Nb). The lowest vibration that adds 0.1 or more is at 99 cm⁻¹ (88% Nb and 12% O), and adds 0.11. The polar vibrations' mean frequency, weighted by what each adds and taken over inverse squares, is 261 cm⁻¹.", "Optical vibrations at Γ, without the longitudinal shift, run from 78 to 812 cm⁻¹, and number 141. The lowest one's kinetic energy is 90% Nb and 10% O, and the highest one's 91% O. With the field that a long polar wave brings, the polar vibrations reach 811 cm⁻¹ at most, so the highest frequency is still the 812 of one that isn't polar."]}, "run_times": {"this_calculation": ["Our DFT code, B3LYP DFPT Γ-point phonons with their ground state (48 atoms, 3×3×3 k-mesh): 4.8 h on 32 vCPUs (Intel Xeon).", "Our DFT code, r²SCAN DFPT Γ-point phonons with their ground state, 2 runs (48 atoms): 32 min (3×3×3 k-mesh) and 1.7 h (81 k-points) on 16 vCPUs (AMD EPYC).", "Our DFT code, B3LYP single point (48 atoms, 24 k-points): 10 min on 16 vCPUs (Intel Xeon).", "Our DFT code, B3LYP DFPT permittivity and Born charges with their ground state (48 atoms, 24 k-points): 6.9 h on 32 vCPUs (AMD EPYC).", "Together these used 412 vCPU-hours."]}}